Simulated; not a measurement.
{"formula": "V6AlP", "space_group": "Pm-3", "property": "magnetic moments under pressure", "method": {"name": "r²SCAN, from cells of slightly less and more volume with the shape and atoms relaxed, at 0 K", "program": "dft", "known_error": "In our tests of r²SCAN on three strongly magnetic metals, the net moment's fall with pressure was within 12% of the measured one in two of them, but three times too small in YFe₂, and in 29 crystals whose d ln m/d ln V was 1 or more, another meta-GGA found no magnetic order in half, and typically differed by a factor of two in the rest."}, "caution": "The crystal's structure or ground state is in some doubt; see the notes after the results.", "values": {"log_moment_slope_with_log_volume": -0.13, "hydrostatic_bulk_modulus_GPa": 193}, "structure": {"cell": {"a": 4.692}, "sites": [["V", "6f", 0.2587, 0, 0.5], ["Al", "1a", 0, 0, 0], ["P", "1b", 0.5, 0.5, 0.5]], "relaxed_in": "r²SCAN", "starting_structure": "a calculated one, made by putting other elements into a structure from the Materials Project or the Crystallography Open Database and relaxing it with the learned potential PET-OMat"}, "ground_state": {"method": "r²SCAN", "program": "dft", "energy_above_hull_meV_per_atom": 74, "magnetic_order": "ferromagnetic", "kind_of_order_is_decided_in_this_method": false}, "notes_on_the_results": {"notes": ["With 2% less and more volume (steps of 0.02 in ln V), and the shape and atoms relaxed, in the same magnetic order, the pressure changes by +4.01 and −3.70 GPa, which is a bulk modulus of 193 GPa.", "The integral of the spin density's size, which is 0.16 μB per atom, changes by +0.28% when squeezed and by −0.23% when stretched, so d ln m/d ln V is −0.13. The net moment changes by +0.005 and −0.004 μB per formula unit.", "The remaining notes are on the crystal's structure and ground state.", "The magnetic order is undecided, since the lowest states are too close to rank with confidence. DFT often gives a metal weak moments that the real one lacks, so this one's may not be real."]}, "run_times": {"this_property": ["r²SCAN relaxation in a fixed cell, 3 runs (8 atoms, 864 k-points, spin-polarised): from 10 s (2 steps) to 14 s (3 steps) on 16 vCPUs (AMD EPYC), summing to 36 s."]}}